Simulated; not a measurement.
{"formula": "Cu2ZnSiTe2S2", "space_group": "C2", "property": "point defect", "of": {"defect": "Al on Zn's site"}, "method": {"name": "r²SCAN supercell at one k-point, searched from several starting structures in PBEsol, corrected for its size, and set against HSE06's band edges", "program": "VASP 6.6.1, with our DFT code for the band edges and the permittivity, and pydefect 0.10.1 for the correction"}, "notes": ["Charges from +1 to −3 were calculated, in a supercell of 48 atoms whose images lie 10.5 Å apart. There, at one mean-value k-point, away from Γ, VASP relaxed 19 defect structures with PBEsol, and then, with r²SCAN, the best at each charge that the defect held. A relaxation stops, often at its first step in the second functional, once it is predicted to gain under 4 meV more in the first or 8 meV in the second, and that gain is counted. One that runs out of steps may have up to 50 meV left. The size correction (after Kumagai and Oba) uses a static permittivity of 10.8 to 11.4 by axis.", "The band edges are HSE06's, by our DFT code, 1.8 eV apart. Aligned by the mean electrostatic potential, HSE06's valence-band top lies 0.55 eV below r²SCAN's, and its conduction-band bottom 0.12 eV above r²SCAN's, whose gap is 1.11 eV with the supercell's settings. These values leave out spin–orbit coupling, which narrows the ground state's gap by 0.07 eV. Unless it is said below, a deep level stays put while those edges move, so its depth changes by that edge's shift.", "Only the nearest neighbours are listed, so longer bonds may be left out.", "The remaining notes are on the crystal's structure and ground state.", "r²SCAN puts Cu's and Ag's filled d levels too high, so such a compound's gap is typically 0.6 to 1.1 eV too narrow, and can close."], "caution": "Some of these results are doubtful; see the notes after them.", "structure": {"cell": {"a": 12.405, "b": 5.602, "c": 5.575, "beta": 115.35}, "sites": [["Cu", "4c", 0.2496, 0, 0.3062], ["Zn", "2a", 0, 0.4745, 0], ["Si", "2b", 0, 0.0402, 0.5], ["Te", "4c", 0.1335, 0.7689, 0.871], ["S", "4c", 0.1192, 0.245, 0.383]], "relaxed_in": "r²SCAN", "starting_structure": "a calculated one from the Open Quantum Materials Database"}, "values": {"stable_charges": null, "transition_levels": null, "formation_energy_with_fermi_level_at_valence_band_top_eV": null, "formation_energy_with_fermi_level_in_mid_gap_eV": null}, "ground_state": {"method": "r²SCAN", "program": "our DFT code", "energy_above_hull_meV_per_atom": 54, "magnetic_order": "none"}, "notes_on_the_results": {"notes": ["The defect's levels aren't settled, since at a charge of −3 the whole cell rearranged. Started from the same rearrangement, the perfect supercell gains nothing that matters in PBEsol, so the rearrangement is the defect's own, and reaches too far for this cell.", "The study goes on without counting those runs of the defect, so none of the numbers below is settled. As the Fermi level rises through the gap, the defect's charge goes from +1 to −1. (+1/−1) lies 1.55 eV above the valence-band top and 0.23 eV below the conduction-band bottom. It takes more than one electron at once (negative U), and there the charge 0 lies 0.21 eV higher by a hydrogen-like estimate.", "At a charge of +1, it has 2 S at 2.34 Å and 2 Te at 2.66 Å, where Zn had 2 S at 2.39 Å and 2 Te at 2.65 Å. At a charge of −1, it has 2 S at 2.31 to 2.42 Å, 1 Si at 2.45 Å and 2 Te at 2.71 to 2.99 Å, where Zn had 2 S at 2.39 Å and 2 Te at 2.65 Å, and lies 0.6 Å off the site, and one Si atom has moved 0.7 Å towards the defect's site.", "Formation energy, not settled: 1.07 eV with the Fermi level in mid-gap (0.18 eV at the valence-band top and 1.50 eV at the conduction-band bottom), under the conditions of growth that favour the defect most, with chemical potentials, counted from the elements at 0 K, of −1.73 eV for Al and −0.95 eV for Zn, in equilibrium with solid Cu₄Si from our own calculations, solid SiS₂ from the Materials Project, solid ZnTe from the Materials Project, solid Cu₃SiTe₄ from Alexandria, solid Cu₂ZnSiS₄ from the Materials Project and solid CuAlS₂ from the Materials Project. These energies put the crystal 54 meV per atom above its competing phases of other formulas, so it is taken as level with them, which narrows the chemical potentials' range or fixes them.", "At a charge of −3 at least one starting structure didn't settle, or rearranged the whole cell, and is left out.", "These further numbers aren't settled. Another state at a charge of −3 isn't counted, since the whole cell rearranged. If it is counted, then by r²SCAN's own states, at +1, 0, −1, −2 and −3, the uncounted state at a charge of −3 misses being stable by 0.77 eV."], "on_the_method": {"known_error": "Twenty donors' levels were 0.15 eV from measured ones on average, but the seven deeper than 0.1 eV were 0.4 off and the worst 1.4; formation energies were 0.5 eV off for Schottky and Frenkel pairs, nearly all in halides, and a like calculation of neutral oxygen vacancies was 0.8 eV off."}}, "run_times": {"this_property": ["Our DFT code, r²SCAN single point (8 atoms, 48 k-points): 9 s on 4 vCPUs (Intel Xeon 6975P-C).", "Our DFT code, HSE06 single point with band energies (8 atoms, 100 k-points, bands at 3 k-points): 2.0 min on 16 vCPUs (AMD EPYC).", "Our DFT code, r²SCAN single point with band energies (8 atoms, 135 k-points, bands at 4 k-points): 13 s on 4 vCPUs (AMD EPYC).", "Our DFT code, r²SCAN DFPT Γ-point phonons, permittivity and Born charges with their ground state (8 atoms, 128 k-points, further k-points of its own for the field's response): 2.9 min on 4 vCPUs (AMD EPYC 9R45).", "pydefect, finite-size charge corrections, 21 runs: 2 to 4 s each on 4 vCPUs, summing to 55 s.", "Its runs, timed or not, include those on the perfect crystal, and any on an element, but not those behind its hull of competing phases."]}}